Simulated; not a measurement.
{"formula": "Cu2ZnSiTe4", "space_group": "I-42m", "property": "phonon spectrum", "method": {"name": "harmonic phonons by finite displacements in r²SCAN+rVV10", "program": "The DFT code for the forces and phonopy 4.13 for the interpolation, with our own scripts for the force constants and sums", "known_error": "In our tests of r²SCAN on insulators without moments, the highest optical frequency at Γ, without any longitudinal shift, was typically 1.3% from the measured one (91 crystals) and the entropy at 298 K 1.2% (62), with nine in ten within about 6 and 4%, but one soft polar mode was 30% too low."}, "notes": ["The force constants are from frozen waves at 4 distinct wavevectors, on a superlattice that is at least 11 Å across.", "The LO–TO splitting is from Born charges and ε∞ found by perturbation theory with r²SCAN.", "The optical frequencies at Γ are without the shift of the longitudinal modes.", "The sums over the modes are given whether or not the crystal survives to each temperature, and leave out anharmonicity and thermal expansion.", "An instability between the calculated wavevectors could be missed, as could a weak one to a uniform strain.", "The Debye temperature is that of a Debye spectrum with the same mean frequency, and can lie far from the usual one, which rests on the sound waves.", "The dispersion's lines are in the reciprocal axes of the conventional cell, and run from Γ up to the wave that doubles the primitive cell. A point with * is interpolated, which is least sure for the lowest branches, and can make a real mode imaginary. At ζ = 0 the longitudinal modes have their shift for that direction.", "Wavevectors q are in the reciprocal axes of the conventional cell.", "The values leave out spin–orbit coupling.", "The remaining notes are on the crystal's structure and ground state.", "r²SCAN+rVV10 puts Cu's and Ag's filled d levels too high, so such a compound's gap is typically 0.6 to 1.1 eV too narrow, and can close.", "With spin–orbit coupling a gap in r²SCAN+rVV10 is usually too narrow, so it needn't be nearer the real one than the gap without."], "values": {"has_imaginary_modes": false, "highest_frequency_cm-1": 358, "optical_frequencies_at_gamma_cm-1": [55, 55, 71, 86, 86, 86, 136, 142, 153, 155, 155, 156, 175, 175, 184, 184, 185, 189, 324, 324, 352], "highest_longitudinal_frequency_at_gamma_cm-1": 358, "frequencies_at_zone_boundary_cm-1": {"q = (1/2, 1/2, 0)": [39, 46, 46, 47, 48, 59, 76, 81, 118, 124, 138, 142, 165, 166, 167, 169, 177, 182, 182, 186, 189, 328, 341, 355], "q = (0, 0, 1)": [47, 47, 53, 53, 55, 66, 71, 71, 99, 100, 151, 159, 160, 160, 170, 174, 174, 181, 183, 184, 184, 335, 335, 358], "q = (1/2, 0, 1/2)": [50, 52, 59, 60, 66, 76, 85, 86, 101, 109, 126, 140, 158, 159, 172, 176, 178, 180, 182, 187, 188, 330, 333, 339]}, "dispersion_cm-1": {"(ζ, 0, 0)": {"ζ = 0": [0, 0, 0, 55, 55, 71, 86, 86, 86, 136, 142, 153, 155, 156, 158, 175, 179, 184, 185, 186, 189, 324, 331, 352], "ζ = 1/4*": [30, 35, 50, 59, 62, 68, 78, 85, 90, 128, 136, 148, 155, 161, 161, 177, 180, 181, 184, 186, 189, 326, 333, 345], "ζ = 1/2*": [49, 54, 56, 57, 73, 80, 81, 85, 97, 116, 122, 141, 155, 164, 170, 177, 178, 180, 184, 185, 188, 330, 335, 338], "ζ = 3/4*": [48, 52, 57, 59, 61, 71, 75, 75, 105, 105, 134, 146, 158, 166, 171, 174, 178, 181, 183, 184, 186, 333, 335, 349], "ζ = 1": [47, 47, 53, 53, 55, 66, 71, 71, 99, 100, 151, 159, 160, 160, 170, 174, 174, 181, 183, 184, 184, 335, 335, 358]}, "(ζ, ζ, 0)": {"ζ = 0": [0, 0, 0, 55, 55, 71, 86, 86, 86, 136, 142, 153, 155, 156, 158, 175, 179, 184, 185, 186, 189, 324, 331, 352], "ζ = 1/8*": [18, 24, 39, 55, 61, 68, 81, 83, 90, 132, 139, 150, 156, 158, 160, 175, 180, 183, 184, 187, 189, 326, 331, 349], "ζ = 1/4*": [33, 47, 55, 59, 63, 72, 73, 82, 86, 130, 136, 144, 157, 163, 164, 175, 180, 182, 184, 185, 189, 330, 332, 345], "ζ = 3/8*": [42, 50, 50, 52, 58, 61, 69, 84, 103, 130, 137, 141, 160, 166, 166, 175, 176, 183, 183, 187, 187, 329, 338, 351], "ζ = 1/2": [39, 46, 46, 47, 48, 59, 76, 81, 118, 124, 138, 142, 165, 166, 167, 169, 177, 182, 182, 186, 189, 328, 341, 355]}, "(0, 0, ζ)": {"ζ = 0": [0, 0, 0, 55, 55, 71, 86, 86, 87, 136, 142, 153, 155, 155, 156, 175, 175, 184, 184, 188, 189, 324, 324, 358], "ζ = 1/4*": [16, 16, 26, 55, 55, 68, 84, 84, 84, 137, 145, 146, 156, 156, 161, 175, 175, 184, 184, 187, 188, 326, 326, 358], "ζ = 1/2*": [30, 30, 51, 55, 55, 63, 78, 79, 79, 132, 145, 150, 158, 158, 166, 175, 175, 184, 184, 185, 187, 329, 329, 358], "ζ = 3/4*": [41, 41, 54, 54, 57, 67, 74, 74, 80, 117, 149, 156, 159, 159, 169, 174, 174, 183, 184, 184, 184, 333, 333, 358], "ζ = 1": [47, 47, 53, 53, 55, 66, 71, 71, 99, 100, 151, 159, 160, 160, 170, 174, 174, 181, 183, 184, 184, 335, 335, 358]}}, "density_of_states": {"bin_width_cm-1": 20, "percent_of_modes": [0, 2, 15, 13, 6, 3, 9, 6, 18, 16, 0, 0, 0, 0, 0, 0, 9, 4]}, "mean_frequency_cm-1": 149, "mean_frequency_by_element_cm-1": {"Cu": 135, "Zn": 134, "Si": 309, "Te": 120}, "debye_temperature_of_the_mean_frequency_K": 286, "widest_gap_cm-1": 135, "branch_groups": [{"branches": 21, "range_cm-1": [0, 189], "kinetic_energy_percent": {"Te": 56, "Cu": 29, "Zn": 14}}, {"branches": 3, "range_cm-1": [324, 358], "kinetic_energy_percent": {"Si": 89, "Te": 10}}], "zero_point_energy_meV_per_atom": 27.7, "vibrational_free_energy_meV_per_atom": {"50 K": 27, "100 K": 21, "200 K": -2, "298 K": -37, "600 K": -186, "1000 K": -444}, "vibrational_entropy_J_per_K_mol_atoms": {"50 K": 5.9, "100 K": 15.3, "200 K": 29.2, "298 K": 38.3, "600 K": 55.3, "1000 K": 67.9}, "isochoric_heat_capacity_J_per_K_mol_atoms": {"50 K": 9.6, "100 K": 17.2, "200 K": 22.2, "298 K": 23.6, "600 K": 24.6, "1000 K": 24.8}, "isochoric_specific_heat_at_298_K_J_per_g_K": 0.258, "mean_on_site_force_constant_N_per_m": {"Cu": 79, "Zn": 80, "Si": 169, "Te": 137}, "rms_displacement_along_one_axis_at_298_K_Å": {"Cu": 0.124, "Zn": 0.12, "Si": 0.097, "Te": 0.1}, "rms_displacement_along_one_axis_at_0_K_Å": {"Cu": 0.051, "Zn": 0.05, "Si": 0.05, "Te": 0.039}, "rms_displacement_by_axis_at_298_K_Å": {"Cu": {"c": 0.126, "perpendicular to c": 0.123}, "Zn": {"c": 0.122, "perpendicular to c": 0.12}, "Si": {"c": 0.095, "perpendicular to c": 0.098}, "Te": {"c": 0.099, "perpendicular to c": 0.101}}}, "structure": {"cell": {"a": 5.947, "c": 11.842}, "sites": [["Cu", "4d", 0, 0.5, 0.25], ["Zn", "2a", 0, 0, 0], ["Si", "2b", 0, 0, 0.5], ["Te", "8i", 0.2422, 0.2422, 0.3703]], "relaxed_in": "r²SCAN+rVV10", "starting_structure": "a calculated one from the Materials Project"}, "ground_state": {"method": "r²SCAN+rVV10", "program": "dft", "energy_above_hull_meV_per_atom": 11, "magnetic_order": "none"}, "notes_on_the_results": {"notes": ["The zone's boundary is listed only where a wave doubles the cell. The softest mode there has 61% of its kinetic energy on Te and 39% on Cu, and moves the atoms mostly perpendicular to c. Cu moves furthest."]}, "run_times": {"this_property": ["r²SCAN+rVV10 single point (8 atoms, 256 k-points): 27 s on 4 vCPUs (AMD EPYC).", "r²SCAN+rVV10 single point, 34 runs: from 18 s (8 atoms, 256 k-points) to 44 s (16 atoms, 128 k-points) on 16 vCPUs (AMD EPYC), summing to 17 min.", "r²SCAN DFPT permittivity and Born charges with their ground state (8 atoms, 200 k-points, further k-points of its own for the field's response): 82 s on 4 vCPUs (AMD EPYC 9R45).", "phonopy, phonon spectrum and thermal properties from given force constants (8 atoms): 2 s on 4 vCPUs (Intel Xeon).", "phonopy, phonon density of states from given force constants (8 atoms): 1 s on 4 vCPUs (AMD EPYC).", "phonopy, phonon dispersion from given force constants (8 atoms): 1 s on 4 vCPUs (AMD EPYC).", "Together these used 4.8 vCPU-hours."]}}